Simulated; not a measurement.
{"material": "ZrO2 with Tm on 18.8% of the cation sites and compensating vacancies on 4.69% of the O sites, stress-free", "series": ["ZrO2 with 6 X on cation sites and 3 anion vacancies, in a cell of 32 formula units, stress-free: the element X changes", "Fluorite oxides with 6 Tm on cation sites and 3 anion vacancies, in a cell of 32 formula units, stress-free: the host changes", "ZrO2 with 2n Tm on cation sites and n anion vacancies, in a cell of 32 formula units, stress-free: the number n changes"], "method": "Plane-wave PAW DFT in our DFT code, with static nuclei, in a neutral periodic cell of 32 formula units, Zr26Tm6O61. Structures were searched with the learned potential PET-MAD, which also proposed the steps, and relaxed on r²SCAN+rVV10's forces at the k-point (¼, ¼, ¼). Values in r²SCAN, PBEsol and LDA are each relaxed again in that functional, on its own lattice, and HSE06's are single points on the r²SCAN+rVV10 structures. Energies, gaps and charges are taken on four k-points that include Γ, after a search for lower electronic states, which also tries spin in the main method, and in the others if the gap is narrow. A gap is between the last filled and the first empty level there, a defect's included. The smooth cutoff is centred at 570 eV, or 510 eV in HSE06. The cell's edges are free and its angles held. The polar phase's long axis is a, its polar and spacer layers alternate along b, and its polar axis is c. Space groups are those of the pure oxides. The starting state was tested for a plateau by relaxing its atoms further, towards 0.001 eV/Å, and then its cell if they moved, and any fall of over 0.5 meV per formula unit was kept. The reversed states and any minimum on a route weren't tested so. The cations are in one fixed quasi-random arrangement. The 4f shell of Tm is held in the core. Coordinations are Hoppe's effective ones, with their weighted bond lengths. The dopants' and vacancies' sites aren't searched again in the reversed state, so it can differ in energy. Uniform reversal is a climbing elastic band on which the rows of anions along c are held in step, as is the ions' net shift along a and b. The atoms are otherwise free. A barrier is its top over the starting state. That top wasn't tested for a second unstable direction, so a lower way may lie beside it. The polarisation is half the charge that a reversal moves along c, by Berry phases. Those phases, and the images' and the reversed state's energies, are at (¼, ¼, ¼). The steepest slope is the field along c at which the band's own path would run downhill throughout. Nothing is relaxed in a field, so it only estimates the intrinsic coercive field. Real films switch by nuclei and moving walls, at lower fields.", "known_errors": ["The checks against measurements give mean differences, for r²SCAN+rVV10 unless another method is named. Our marks were set beforehand. A value's is in brackets, and changes between compositions or stresses have to be within 50% of their size, with 80% going the right way.", "The polarisation by the tetragonal route, against spontaneous ones inferred from Y-doped HfO2 films: 12% off on 3 values (mark 20%). This met our marks.", "That polarisation, against √3 times the remanent one of (111) HfO2 films with Ce, Y or Zr: 2.1 times as large on 5 values (mark 20%); the changes are 46% off; 2 of 2 go the right way. This missed our marks. A remanent value counts only the part of a film that is polar and switches.", "The steepest slope of a uniform reversal's energy against its polarisation, on the route where it's least, against the coercive fields along c of (111) HfO2 films with Ce, Y or Zr: 7.7 times as large on 5 values (mark 50%). This missed our marks. Films switch by nuclei and moving walls.", "Barriers have no measured values. Other dopants weren't checked, nor the effects of vacancies or strain.", "VASP's r²SCAN+rVV10 differs by 4% on 22 barriers (of 74 meV per formula unit on average).", "In undoped crystals, on 24 barriers (of 106 meV per formula unit on average), the differences from the RPA are 5% for r²SCAN+rVV10, 7% for r²SCAN, 5% for PBEsol, 9% for LDA and 12% for HSE06.", "The free path is searched twice, the second time harder, and the lower sound one is kept. ", "Our DFT code warns that the Berry phases' mesh is coarse, but 2×2×4 k-points changed 15 polarisations by 0.3% at most.", "Another quasi-random arrangement of the dopants changed 48 uniform barriers by 11% on average, and 37 meV per formula unit at most."], "doubts": ["Some of these results are doubtful; see the notes after them."], "starting_state": {"r²SCAN+rVV10": {"a_b_c_A": [5.232, 5.129, 5.141], "volume_per_cation_site_A3": 34.49, "by_element": {"Tm": {"coordination": 6.8, "bond_A": 2.282, "bader_charge_e": 2.21}, "Zr": {"coordination": 6.5, "bond_A": 2.137, "bader_charge_e": 2.68}, "O": {"coordination": 3.4, "bond_A": 2.157, "bader_charge_e": -1.36}}, "mean_anion_shifts_from_fluorite_A": {"tetragonal_along_a": 0.251, "polar_along_c": 0.169, "antipolar_along_c": 0.16}}, "gap_eV": {"r²SCAN+rVV10": 4.05, "HSE06": 5.12}}, "uniform_reversal": {"by the tetragonal structure": {"motion": "The threefold oxygens go back through their fluorite sites, and the same layers end polar.", "no_band_to_a_reversed_state": "In r²SCAN+rVV10 the reversed state distorted past our own limits for counting it as that phase, or changed its variant. It ended 0.35 Å rms from the pure polar phase, with 7 atoms over 0.7 Å from its sites, and 43% of the way to the antipolar phase.", "barrier_to_the_tetragonal_phase_meV_per_formula_unit": {"r²SCAN+rVV10": 2.2, "HSE06": 2.6}, "r²SCAN+rVV10": {"tetragonal_minimum": "yes", "anions'_mean_travel_against_the_cations_A": 0.17, "effective_charge_of_an_anion_over_that_travel_e": -2.01, "images": {"charge_switched_uC_per_cm2": [0.0, 3.8, 6.7, 13.4, 19.6, 25.4, 30.4], "energy_meV_per_formula_unit": [0.0, 1.5, 2.2, -2.2, -9.9, -19.1, -23.9], "largest_force_left_eV_per_A": 0.06}}, "top": {"r²SCAN+rVV10": {"a_b_c_A": [5.222, 5.131, 5.142], "volume_per_cation_site_A3": 34.44, "by_element": {"Tm": {"coordination": 6.9, "bond_A": 2.287, "bader_charge_e": 2.22}, "Zr": {"coordination": 6.4, "bond_A": 2.137, "bader_charge_e": 2.68}, "O": {"coordination": 3.4, "bond_A": 2.157, "bader_charge_e": -1.36}}, "mean_anion_shifts_from_fluorite_A": {"tetragonal_along_a": 0.231, "polar_along_c": 0.127, "antipolar_along_c": 0.119}}, "gap_eV": {"r²SCAN+rVV10": 4.03, "HSE06": 5.1}}}, "with the layers changing roles": {"motion": "The spacer layers turn polar as the polar ones turn into spacers. Halfway is the Pbcn structure, or the tetragonal one where the antipolar shift vanishes.", "no_band_to_a_reversed_state": "In r²SCAN+rVV10 the reversed state relaxed to a structure nearer to the tetragonal phase. It ended 0.22 Å rms from the pure tetragonal phase, with 2 atoms over 0.7 Å from its sites, and 15% of the way to the antipolar phase."}, "across the cation planes": {"motion": "The threefold oxygens go on through a plane of cations, by the Pbcm structure. That moves charge the opposite way to the other two routes.", "no_band_to_a_reversed_state": "In r²SCAN+rVV10 the reversed state relaxed to a structure nearer to the cubic phase. It ended 0.33 Å rms from the pure cubic phase, with 5 atoms over 0.7 Å from its sites, and 15% of the way to the polar phase."}}, "notes_on_the_results": {"doubts": ["The cell that is listed as the polar phase is strongly distorted, and lies 40% of the way to the tetragonal phase. The other energies count from it."]}, "run_times": ["tighter r²SCAN+rVV10 relaxations of the phases in our DFT code, 12 runs (93 atoms): 51 to 105 s each on 8 vCPUs (AMD EPYC 9755, Intel Xeon Platinum 8488C).", "one route's r²SCAN+rVV10 relaxations and elastic bands in our DFT code, with starts and steps from PET-MAD, 3 runs (93 atoms): 412 to 1,284 s each on 8 vCPUs (AMD EPYC 9755, Intel Xeon Platinum 8488C).", "r²SCAN+rVV10 single points in our DFT code, with a search for lower electronic states and Bader charges (93 atoms): 876 s on 8 vCPUs (AMD EPYC 9755).", "the phases, bands and saddle relaxed again in r²SCAN, in our DFT code, with steps from PET-MAD (93 atoms): 237 s on 8 vCPUs (AMD EPYC 9755).", "tighter r²SCAN relaxations of the phases in our DFT code (93 atoms): 247 s on 8 vCPUs (AMD EPYC 9755).", "r²SCAN single points in our DFT code, with a search for lower electronic states (93 atoms): 361 s on 8 vCPUs (AMD EPYC 9755).", "the phases, bands and saddle relaxed again in PBEsol, in our DFT code, with steps from PET-MAD (93 atoms): 190 s on 8 vCPUs (AMD EPYC 9755).", "tighter PBEsol relaxations of the phases in our DFT code (93 atoms): 309 s on 8 vCPUs (Intel Xeon Platinum 8488C).", "PBEsol single points in our DFT code, with a search for lower electronic states (93 atoms): 383 s on 8 vCPUs (Intel Xeon Platinum 8488C).", "the phases, bands and saddle relaxed again in LDA, in our DFT code, with steps from PET-MAD (93 atoms): 224 s on 8 vCPUs (AMD EPYC 9755).", "tighter LDA relaxations of the phases in our DFT code (93 atoms): 117 s on 8 vCPUs (AMD EPYC 9755).", "LDA single points in our DFT code, with a search for lower electronic states (93 atoms): 162 s on 8 vCPUs (AMD EPYC 9755).", "HSE06 single points in our DFT code, with a search for lower electronic states (93 atoms): 38 s on one H100.", "r²SCAN+rVV10 single points in our DFT code, with a search for lower electronic states and Berry phases (93 atoms): 341 s on 8 vCPUs (AMD EPYC 9755).", "r²SCAN+rVV10 single points in our DFT code, with a search for lower electronic states, 2 runs (93 atoms): 188 to 217 s each on 8 vCPUs (AMD EPYC 9755)."]}